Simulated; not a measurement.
{"formula": "Pd4Cu5As", "space_group": "C2/m", "property": "orbital make-up of the electronic states", "method": {"name": "r²SCAN, with Löwdin's projections of the states", "program": "our DFT code", "known_error": "In our tests on 61 crystals, our DFT code and VASP agreed within 0.05 eV on a centre and 1 point on a share nine times in ten, but another choice of orbitals often changes a share by 10 to 60% of itself, and typically moves a centre by 0.1 eV, or by 0.3 for an early metal's d and 0.7 for a metal's p."}, "notes": ["Our DFT code projects the states on free atoms' orbitals, made orthogonal by Löwdin's method, and our own script averages over energy, so counts and shares are approximate.", "A shell's centre is the mean energy of the middle 80% of its filled states, over all its element's atoms, and its marks are the means around their 10% and 90% points. Its count includes its share of the bonds, so a formally empty shell has one too.", "Energies are from the Fermi level, and states are counted down to −12 eV, or −17 for As 4s and As 4p. A shell may have gaps between its marks, so its centre is a mean and needn't be a level. Weight in a distant band can pull a mark far out, and the centre too.", "Densities of states are of both spins, and are converged to about 5%, except beside narrow peaks and in dips. Those at the Fermi level are averaged over about 0.1 eV, so beside a steep edge they take in its tail.", "The rest of the states lies in shells that aren't named, such as most elements' outer s, or in no orbital, as between the atoms. Most metals' empty p shells aren't projected on, so their neighbours' counts and shares take in part of that weight."], "structure": {"cell": {"a": 11.921, "b": 4.336, "c": 5.268, "beta": 101.73}, "sites": [["Pd", "4i", 0.1926, 0, 0.7889], ["Pd", "4i", 0.3996, 0, 0.5886], ["Cu", "2a", 0, 0, 0], ["Cu", "4i", 0.1983, 0, 0.2803], ["Cu", "4i", 0.3984, 0, 0.0714], ["As", "2c", 0, 0, 0.5]], "relaxed_in": "r²SCAN", "starting_structure": "a calculated one from the Alexandria database"}, "values": {"filled_shells": {"Pd 4d": {"electrons_per_atom": 9.4, "centre_eV": -3.23, "lower_mark_eV": -5.2, "upper_mark_eV": -1.2}, "Cu 3d": {"electrons_per_atom": 9.8, "centre_eV": -2.56, "lower_mark_eV": -4.2, "upper_mark_eV": -1.4}, "As 4s": {"electrons_per_atom": 1.7, "centre_eV": -12.01, "lower_mark_eV": -13.1, "upper_mark_eV": -3.1}, "As 4p": {"electrons_per_atom": 3.6, "centre_eV": -5.09, "lower_mark_eV": -7.1, "upper_mark_eV": -0.9}}, "states_at_the_fermi_level_per_eV_per_atom": 0.33, "mean_states_per_eV_per_atom_in_ranges_from_the_fermi_level": {"−1.5 to 0 eV": 0.88, "−0.3 to 0 eV": 0.39, "0 to 0.3 eV": 0.35, "0 to 1.5 eV": 0.31}, "shares_at_the_fermi_level_percent": {"Pd 4d": 33, "Cu 3d": 18, "As 4p": 16, "As 4s": 2, "the rest": 31}, "states_at_the_fermi_level_per_eV_per_atom_of_its_element": {"Pd 4d": 0.28, "Cu 3d": 0.12, "As 4s": 0.074, "As 4p": 0.54}}, "ground_state": {"method": "r²SCAN", "program": "our DFT code", "energy_above_hull_meV_per_atom": 51, "magnetic_order": "none"}, "notes_on_the_results": {"notes": ["Within 1.5 eV of the Fermi level the density of states, per eV and atom and averaged over about 0.1 eV, is highest (2.51) at the lower end of that range. Within 1.5 eV of the Fermi level it is lowest (0.27) at the upper end of that range."]}, "run_times": {"this_property": ["Our DFT code, r²SCAN single point with density of states (10 atoms, 567 k-points, 3,328-point k-mesh for the density of states): 77 s on 16 vCPUs (AMD EPYC)."]}}